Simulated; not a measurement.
{"formula": "In4As3Te", "space_group": "I-42m", "property": "orbital make-up of the electronic states", "method": {"name": "r²SCAN+rVV10, with Löwdin's projections of the states", "program": "our DFT code", "known_error": "In our tests on 61 crystals, our DFT code and VASP agreed within 0.05 eV on a centre and 1 point on a share nine times in ten, but another choice of orbitals often changes a share by 10 to 60% of itself, and typically moves a centre by 0.1 eV, or by 0.3 for an early metal's d and 0.7 for a metal's p."}, "notes": ["Our DFT code projects the states on free atoms' orbitals, made orthogonal by Löwdin's method, and our own script averages over energy, so counts and shares are approximate.", "A shell's centre is the mean energy of the middle 80% of its filled states, over all its element's atoms, and its marks are the means around their 10% and 90% points. Its count includes its share of the bonds, so a formally empty shell has one too.", "Energies are from the Fermi level, and states are counted down to −17 eV. A shell may have gaps between its marks, so its centre is a mean and needn't be a level. Weight in a distant band can pull a mark far out, and the centre too.", "Densities of states are of both spins, and are converged to about 5%, except beside narrow peaks and in dips. Those at the Fermi level are averaged over about 0.1 eV, so beside a steep edge they take in its tail.", "The rest of the states lies in shells that aren't named, such as most elements' outer s, or in no orbital, as between the atoms.", "These states are calculated without spin–orbit coupling, which would split In 5p and Te 5p."], "structure": {"cell": {"a": 6.282, "c": 12.569}, "sites": [["In", "8i", 0.2311, 0.2311, 0.134], ["As", "2a", 0, 0, 0], ["As", "4d", 0, 0.5, 0.25], ["Te", "2b", 0, 0, 0.5]], "relaxed_in": "r²SCAN+rVV10", "starting_structure": "a calculated one from the Alexandria database"}, "values": {"filled_shells": {"In 5s": {"electrons_per_atom": 1.2, "centre_eV": -6.87, "lower_mark_eV": -11.8, "upper_mark_eV": -2.8}, "In 5p": {"electrons_per_atom": 1.6, "centre_eV": null, "lower_mark_eV": null, "upper_mark_eV": -2.6}, "As 4s": {"electrons_per_atom": 1.6, "centre_eV": -11.93, "lower_mark_eV": -13.6, "upper_mark_eV": -7.5}, "As 4p": {"electrons_per_atom": 3.7, "centre_eV": -4.06, "lower_mark_eV": -7.0, "upper_mark_eV": -2.5}, "Te 5s": {"electrons_per_atom": 1.7, "centre_eV": -12.7, "lower_mark_eV": -13.4, "upper_mark_eV": -9.7}, "Te 5p": {"electrons_per_atom": 4.3, "centre_eV": -4.24, "lower_mark_eV": -6.9, "upper_mark_eV": -2.7}}, "states_at_the_fermi_level_per_eV_per_atom": 0.3, "mean_states_per_eV_per_atom_in_ranges_from_the_fermi_level": {"−1.5 to 0 eV": 0.083, "−0.3 to 0 eV": 0.25, "0 to 0.3 eV": 0.32, "0 to 1.5 eV": 0.63}, "shares_at_the_fermi_level_percent": {"In 5s": 29, "In 5p": 28, "As 4p": 18, "As 4s": 13, "Te 5p": 7, "Te 5s": 2, "the rest": 3}, "states_at_the_fermi_level_per_eV_per_atom_of_its_element": {"In 5s": 0.18, "In 5p": 0.17, "As 4s": 0.1, "As 4p": 0.14, "Te 5s": 0.056, "Te 5p": 0.16}}, "ground_state": {"method": "r²SCAN+rVV10", "program": "our DFT code", "energy_above_hull_meV_per_atom": 109, "magnetic_order": "none"}, "notes_on_the_results": {"notes": ["Part of In 5p lies far down, among the s bands, which pull its lower mark down to −12.3 eV, and can pull its centre too, which comes out at −5.47 eV, so neither is given as a value.", "Within 1.5 eV of the Fermi level the density of states, per eV and atom and averaged over about 0.1 eV, is highest (1.01) at +0.80 eV. It stays above half of that from +0.43 to +1.38 eV. Unaveraged, it is under 0.002, as in a gap or a very light band, from about −1.89 to −1.34 eV."]}, "run_times": {"this_property": ["Our DFT code, r²SCAN+rVV10 single point with density of states (8 atoms, 7×7×7 k-mesh, 12×12×12 k-mesh for the density of states): 35 s on 16 vCPUs (AMD EPYC)."]}}